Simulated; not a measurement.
{"formula": "Pd6Au2BP", "space_group": "R-3", "property": "plasma frequency and Fermi velocity", "method": {"name": "r²SCAN", "program": "The DFT code and BoltzTraP2 26.3.1", "known_error": "In our tests on 28 metals, its plasma frequencies missed the measured ones by 13% in the median and were mostly too high, most of all in the magnets Fe and FeSn, at 1.7 and 2.6 times the measured."}, "notes": ["BoltzTraP2 interpolated the bands from 736 irreducible k-points. The sums over the Fermi surface are at 300 K, without spin–orbit coupling. The plasma frequency is Drude's, unscreened. All electrons are taken to have one mean free path λ, which isn't calculated. Correlations that make electrons heavier are left out."], "values": {"plasma_frequency_eV": 3.36, "rms_fermi_velocity_1e5_m_per_s": 4.69, "resistivity_times_mean_free_path_1e-16_ohm_m2": 21.9, "lowest_plasma_frequency_eV": 3.29, "highest_plasma_frequency_eV": 3.5, "resistivity_times_mean_free_path_along_best_axis_1e-16_ohm_m2": 19.6, "resistivity_times_mean_free_path_along_worst_axis_1e-16_ohm_m2": 23.2}, "structure": {"cell": {"a": 6.503, "c": 12.381}, "sites": [["Pd", "18f", 0.0449, 0.2775, 0.0999], ["Au", "6c", 0, 0, 0.2941], ["B", "3a", 0, 0, 0], ["P", "3b", 0, 0, 0.5]], "relaxed_in": "r²SCAN", "starting_structure": "a calculated one from the Alexandria database"}, "ground_state": {"method": "r²SCAN", "program": "dft", "energy_above_hull_meV_per_atom": 63, "magnetic_order": "none"}, "notes_on_the_results": {"notes": ["The plasma frequency is 3.29 eV in the ab plane and 3.50 along c, with a root mean square of 3.36. On their own k-mesh, these sums have 0.30 states per eV and atom at the Fermi level.", "The resistivity times λ is 23.2 × 10⁻¹⁶ Ω m² in the ab plane and 19.6 along c, with a harmonic mean of 21.9."]}, "run_times": {"this_property": ["r²SCAN single point with band energies, 5 runs (10 atoms, 7×7×7 k-mesh): from 10 s (bands at 102 k-points) to 19 s (bands at 320 k-points) on 16 vCPUs (AMD EPYC), summing to 74 s.", "BoltzTraP2, band interpolation and Boltzmann transport, 3 runs (10 atoms, 7 bands): from 4 s (102 irreducible k-points) to 8 s (736 irreducible k-points) on 4 vCPUs (AMD EPYC), summing to 16 s.", "Together these used 21 vCPU-minutes."]}}